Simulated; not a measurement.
{"formula": "C4H4AgN3O2", "space_group": "Pca2_1", "property": "band gap under pressure", "method": {"name": "r²SCAN+rVV10, from cells of slightly less and more volume with the shape and atoms relaxed, at 0 K", "program": "dft", "known_error": "In our tests of r²SCAN on nine mostly stiff crystals without moments, the gap's dE/d ln V was on average 1.0 eV from the measured one and its dE/dP 7 meV per GPa, though a soft crystal's error per GPa can be many times that."}, "notes": ["The remaining notes are on the crystal's structure and ground state.", "r²SCAN+rVV10 puts Cu's and Ag's filled d levels too high, so such a compound's gap is typically 0.6 to 1.1 eV too narrow, and can close."], "caution": "Some of these results are doubtful; see the notes after them.", "structure": {"cell": {"a": 6.898, "b": 6.392, "c": 12.78}, "sites": [["Ag", "4a", 0.1329, 0.0856, 0], ["C", "4a", 0.1117, 0.5801, 0.0016], ["C", "4a", 0.1126, 0.8417, 0.3128], ["C", "4a", 0.2267, 0.4791, 0.1472], ["C", "4a", 0.2286, 0.8323, 0.7281], ["O", "4a", 0.0007, 0.6901, 0.3208], ["O", "4a", 0.1138, 0.0047, 0.3685], ["N", "4a", 0.1492, 0.7543, 0.0532], ["N", "4a", 0.1572, 0.4063, 0.0569], ["N", "4a", 0.2248, 0.6873, 0.1454], ["H", "4a", 0.0495, 0.5758, 0.9243], ["H", "4a", 0.0926, 0.7856, 0.7652], ["H", "4a", 0.2068, 0.9857, 0.6925], ["H", "4a", 0.2167, 0.39, 0.7125]], "relaxed_in": "r²SCAN+rVV10", "starting_structure": "a measured one from the Crystallography Open Database"}, "values": {"gap_slope_with_pressure_meV_per_GPa": -87.2, "gap_slope_with_log_volume_eV": 1.72, "least_direct_gap_slope_with_log_volume_eV": null, "hydrostatic_bulk_modulus_GPa": 19.7}, "ground_state": {"method": "r²SCAN+rVV10", "program": "dft", "energy_above_hull_meV_per_atom": 250, "band_gap_eV": 3.88, "magnetic_order": "none"}, "notes_on_the_results": {"notes": ["With 2% less and more volume (steps of 0.02 in ln V), and the shape and atoms relaxed, the pressure changes by +0.43 and −0.36 GPa, which is a bulk modulus of 19.7 GPa. Each 1% of volume changes a by 1.20%, b by 0.07% and c by −0.28%.", "The r²SCAN+rVV10 gap changes by −38 meV when squeezed and by +30 meV when stretched, so dE/d ln V is 1.72 eV and dE/dP is −87.2 meV per GPa.", "The least direct gap changes by −20 meV when squeezed and by +9 meV when stretched. Those make no single slope. The squeezed side alone gives a dE/d ln V of 1.02 eV and the stretched side 0.44, and neither counts as a result.", "The remaining notes are on the crystal's structure and ground state.", "Its volume ends 7% smaller and its cell's a ends 7% shorter than in the measured structure from which it began."]}, "run_times": {"this_property": ["r²SCAN+rVV10 relaxation in a fixed cell, 8 runs (56 atoms, 64 k-points): from 80 s (5 steps) to 2.5 min (10 steps) on 16 vCPUs (Intel Xeon), summing to 15 min.", "r²SCAN+rVV10 single point with band energies, 3 runs (56 atoms, 18 k-points): from 29 s (bands at 28 k-points) to 50 s (bands at 33 k-points) on 16 vCPUs (Intel Xeon), summing to 2.1 min.", "Together these used 4.5 vCPU-hours."]}}